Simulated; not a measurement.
{"formula": "RbLiGeBr4", "space_group": "P2_1/m", "property": "spin–orbit splittings at the band edges", "method": {"name": "r²SCAN with spin–orbit coupling", "program": "dft", "known_error": "In our tests on 11 semiconductors with no atom heavier than tellurium, r²SCAN's split-off energies were typically 5% under the measured ones (in Carrier and Wei, arXiv:cond-mat/0403409), while its gaps are usually too narrow, and its spin splittings have had only one test against measurement (Sakano et al., arXiv:1205.3005)."}, "notes": ["The bands, and so the gap, were made self-consistent with spin–orbit coupling, with no atom moved.", "The crystal has an inversion, which with time reversal keeps every level twofold, so no band's spins are split.", "Coordinates of k are in the reciprocal axes of the conventional cell.", "The remaining notes are on the crystal's structure and ground state.", "The gap of a halide in r²SCAN+rVV10 is typically 25 to 35% too narrow, by our tests."], "structure": {"cell": {"a": 5.942, "b": 7.341, "c": 9.991, "beta": 100.7}, "sites": [["Rb", "2e", 0.2285, 0.25, 0.4186], ["Li", "2e", 0.068, 0.25, 0.805], ["Ge", "2e", 0.6573, 0.25, 0.0558], ["Br", "2e", 0.0895, 0.25, 0.0621], ["Br", "2e", 0.7834, 0.25, 0.5986], ["Br", "4f", 0.3423, 0.5075, 0.7688]], "relaxed_in": "r²SCAN+rVV10", "starting_structure": "a calculated one from the Alexandria database"}, "values": {"r²SCAN_gap_without_the_coupling_eV": 3.01, "r²SCAN_gap_with_the_coupling_eV": 2.98, "valence_top_at": "zone-boundary point k = (0.5, 0, −0.5)", "conduction_bottom_at": "zone-boundary point k = (0.5, 0, −0.5)", "valence_spin_splitting_meV": 0, "valence_spin_splitting_coefficient_α_eV_Å": 0, "conduction_spin_splitting_meV": 0, "conduction_spin_splitting_coefficient_α_eV_Å": 0}, "ground_state": {"method": "r²SCAN+rVV10", "program": "dft", "energy_above_hull_meV_per_atom": 50, "magnetic_order": "none"}, "notes_on_the_results": {"notes": ["Without the coupling, neither edge is a threefold level that lies clear of the other bands, so no split-off energy is given."]}, "run_times": {"this_property": ["r²SCAN single point, 2 runs (14 atoms): 9 s (24 k-points) and 26 s (90 k-points) on 4 vCPUs (Intel Xeon).", "r²SCAN single point with band energies (14 atoms, 24 k-points, bands at 81 k-points): 9 s on 16 vCPUs (Intel Xeon).", "r²SCAN single point with band energies, 2 runs (14 atoms, 24 k-points): 8 s (bands at 16 k-points) and 10 s (bands at 11 k-points) on 4 vCPUs.", "r²SCAN+SOC single point with band energies (14 atoms, 24 k-points, with a search for the band edges over many further k-points): 35 s on 16 vCPUs (Intel Xeon).", "Together these used 15 vCPU-minutes."]}}